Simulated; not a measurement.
{"formula": "CsNa2Te2", "space_group": "P2_1/m", "property": "Bader charges", "method": {"name": "r²SCAN+rVV10, with Bader's analysis of the density", "program": "our DFT code", "known_error": "In our tests on over 100 crystals, our DFT code's and VASP's mean charges of an element differed by 0.01 e in the median, and by about 0.3 e at most, in perchlorates, where our DFT code's match a calculation with all the electrons."}, "notes": ["Sites are numbered by element in the order of the structure's list, and are given only where an element's atoms differ by 0.05 e or more.", "A Bader charge is not an oxidation state: in a salt it's usually smaller, and in an alloy it also counts how the atoms share the space.", "Our own script averages the atoms' charges, and gives any maximum of the density on a bond between two like atoms of a non-metal or metalloid to those atoms.", "Electrons between the atoms, as in an electride, count as an atom's unless the density has a maximum there.", "The values leave out spin–orbit coupling."], "structure": {"cell": {"a": 5.304, "b": 5.623, "c": 12.427, "beta": 94.45}, "sites": [["Cs", "2e", 0.2152, 0.25, 0.2713], ["Na", "2e", 0.3554, 0.25, 0.872], ["Na", "2e", 0.7497, 0.25, 0.4985], ["Te", "2e", 0.2728, 0.25, 0.6273], ["Te", "2e", 0.8926, 0.25, 0.9971]], "relaxed_in": "r²SCAN+rVV10", "starting_structure": "a calculated one from the Alexandria database"}, "values": {"mean_charges_e": {"Cs": 0.74, "Na": 0.82, "Te": -1.19}, "charges_of_unlike_sites_e": {"Te1": -1.57, "Te2": -0.81}, "mean_basin_volumes_Å3": {"Cs": 42.6, "Na": 11.2, "Te": 59.9}}, "ground_state": {"method": "r²SCAN+rVV10", "program": "our DFT code", "energy_above_hull_meV_per_atom": 51, "magnetic_order": "none"}, "run_times": {"this_property": ["Our DFT code, r²SCAN+rVV10 single point with Bader charges (10 atoms, 240 k-points): 27 s on 16 vCPUs (Intel Xeon)."]}}